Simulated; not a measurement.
{"formula": "MgTa2Ir3Sb3", "space_group": "Cc", "property": "Mössbauer parameters", "of": {"nucleus": "121Sb"}, "method": {"name": "r²SCAN", "program": "dft", "known_error": "In our tests its isomer shifts missed 16 measured ones by 0.5 mm/s on average, and its quadrupole couplings missed 83 measured ones of various elements, three of them Sb's, by 10% in the median."}, "notes": ["The parameters are for atoms at rest. Velocities are for the γ ray of 37.13 keV. The coupling is eQVzz, for the ground level's tabulated quadrupole moment Q of −543 mb (Stone, IAEA, INDC(NDS)-0833, 2021). A site's number counts its element's sites in the structure's order.", "The isomer shift is against InSb, from the density at the nucleus by a straight line that is fitted to the measured shifts of 16 sites. In our tests that line put InSb itself at +0.47 mm/s, and not at zero. How well it ranks similar crystals hasn't been tested.", "Spin–orbit coupling is left out, which can move the gradients at and beside Ta, Ir and Sb. In our tests it moved some heavy elements' by next to nothing, and Bi's in Bi₂Se₃ by over half.", "Where the asymmetry is near 1, the signs and Vzz's axis say little."], "caution": "The crystal's structure or ground state is in some doubt; see the notes after the results.", "values": {"sites": {"Sb1": {"isomer_shift_mm_per_s": 2.76, "quadrupole_coupling_mm_per_s": 2.51, "Vzz_1e21_V_per_m2": -5.73, "asymmetry": 0.44, "Vzz_axis": "towards a neighbouring Ir"}, "Sb2": {"isomer_shift_mm_per_s": 2.93, "quadrupole_coupling_mm_per_s": -1.17, "Vzz_1e21_V_per_m2": 2.66, "asymmetry": 0.55, "Vzz_axis": "at 71° to its shortest bond (to Ir)"}, "Sb3": {"isomer_shift_mm_per_s": 2.9, "quadrupole_coupling_mm_per_s": -2.54, "Vzz_1e21_V_per_m2": 5.8, "asymmetry": 0.96, "Vzz_axis": "towards a neighbouring Ir"}}, "mean_isomer_shift_mm_per_s": 2.87}, "structure": {"cell": {"a": 7.608, "b": 13.17, "c": 7.614, "beta": 109.51}, "sites": [["Mg", "4a", 0, 0.0856, 0], ["Ta", "4a", 0.0027, 0.2517, 0.5052], ["Ta", "4a", 0.0048, 0.4168, 0.0051], ["Ir", "4a", 0.3644, 0.4065, 0.1145], ["Ir", "4a", 0.3721, 0.2402, 0.6373], ["Ir", "4a", 0.3969, 0.0833, 0.1368], ["Sb", "4a", 0.2417, 0.0774, 0.7565], ["Sb", "4a", 0.2508, 0.2468, 0.2578], ["Sb", "4a", 0.2662, 0.4198, 0.7488]], "relaxed_in": "r²SCAN", "starting_structure": "a calculated one from the Open Quantum Materials Database"}, "ground_state": {"method": "r²SCAN", "program": "dft", "energy_above_hull_meV_per_atom": 0, "magnetic_order": "none"}, "notes_on_the_results": {"notes": ["By Löwdin's projections, Sb1's valence shell holds 1.58 s and 3.73 p electrons, of which the p orbital along the axis of Vzz holds 1.27 electrons, and the two across it 1.23 each on average; Sb2's valence shell holds 1.57 s and 3.72 p electrons, of which the p orbital along the axis of Vzz holds 1.28 electrons, and the two across it 1.22 each on average; Sb3's valence shell holds 1.57 s and 3.70 p electrons, of which the p orbital along the axis of Vzz holds 1.19 electrons, and the two across it 1.25 each on average. These counts move charge from anions to cations, so they compare only between sites with like neighbours, and to about 0.03 electron. In our tests an imbalance of under 0.2 electron followed the gradient poorly. In a few test crystals an s electron was worth about −19 mm/s of shift, and a p electron +1.", "The remaining notes are on the crystal's structure and ground state.", "Without spin–orbit coupling, a narrow gap in r²SCAN of a compound of Sb, Te, Hg or Tl can be too wide as well as too narrow."]}, "run_times": {"this_property": ["r²SCAN single point with electric field gradients (18 atoms, 96 k-points): 32 s on 16 vCPUs (AMD EPYC).", "r²SCAN single point (18 atoms, 96 k-points): 16 s on 16 vCPUs (AMD EPYC).", "Together these used 13 vCPU-minutes."]}}